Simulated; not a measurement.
{"formula": "CrAu6In", "space_group": "P4/mmm", "property": "magnetic moments under pressure", "method": {"name": "r²SCAN, from cells of slightly less and more volume with the shape and atoms relaxed, at 0 K", "program": "dft", "known_error": "In our tests of r²SCAN on three strongly magnetic metals, the net moment's fall with pressure was within 12% of the measured one in two of them, but three times too small in YFe₂, and in 29 crystals whose d ln m/d ln V was 1 or more, another meta-GGA found no magnetic order in half, and typically differed by a factor of two in the rest."}, "notes": ["The values leave out spin–orbit coupling.", "The remaining notes are on the crystal's structure and ground state.", "r²SCAN puts the magnetic metals Cr, Fe and Co too low in energy beside many of their compounds, so one that has been made can seem unstable, most of all where that element is among its competing phases.", "r²SCAN can give a metal moments that are too large, or that the real one lacks, and can choose the wrong order."], "values": {"log_moment_slope_with_log_volume": 0.17, "hydrostatic_bulk_modulus_GPa": 131}, "structure": {"cell": {"a": 4.148, "c": 8.26}, "sites": [["Cr", "1a", 0, 0, 0], ["Au", "1c", 0.5, 0.5, 0], ["Au", "1d", 0.5, 0.5, 0.5], ["Au", "4i", 0, 0.5, 0.2423], ["In", "1b", 0, 0, 0.5]], "relaxed_in": "r²SCAN", "starting_structure": "a calculated one from the Alexandria database"}, "ground_state": {"method": "r²SCAN", "program": "dft", "energy_above_hull_meV_per_atom": 31, "magnetic_order": "antiferromagnetic"}, "notes_on_the_results": {"notes": ["With 2% less and more volume (steps of 0.02 in ln V), and the shape and atoms relaxed, in the same magnetic order, the pressure changes by +2.78 and −2.46 GPa, which is a bulk modulus of 131 GPa. Each 1% of volume changes a by 0.33% and c by 0.34%.", "The integral of the spin density's size, which is 0.58 μB per atom, changes by −0.35% when squeezed and by +0.34% when stretched, so d ln m/d ln V is 0.17."]}, "run_times": {"this_property": ["r²SCAN relaxation in a fixed cell, 5 runs (16 atoms, 288 k-points, spin-polarised): from 15 s (1 step) to 91 s (3 steps) on 16 vCPUs, summing to 3.7 min."]}}